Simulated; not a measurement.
{"formula": "MgNi3C", "space_group": "Pm-3m", "property": "optical response and colour of a metal", "method": {"name": "r²SCAN", "program": "dft", "known_error": "In our tests on 21 metals, its reflectance near 633 nm missed the measured one by 4 percentage points in the median, but by 19 to 28 in copper, TiN and AuAl₂, and in an earlier test by 38 in VN."}, "notes": ["The spectrum is that of independent particles, without local fields or spin–orbit coupling. The free electrons' damping isn't calculated, but taken as 0.1 eV. The transitions between bands are smeared by 0.1 eV, and their lifetimes, which would smooth peaks and dips, are left out.", "A reflectance is a flat surface's at normal incidence, and the colour is that of its mirror reflection in daylight. They and ε are means over polarisations. The film is free-standing and has that mean ε, and the sunlight is AM1.5G. The sphere is far smaller than the wavelength, and a value for a range is a mean over photon energy. The dip is the lowest clear local minimum from 390 to 750 nm, and its place is only rough.", "These are the figures of the magnetic order that is given, and can change much with that order. The plasma energy and colour can be far off if the moments are false.", "The lowest plasmon is taken as the first energy at which ε₁ rises through zero with an ε₂ under 2, or under 5 if that zero is sharp. The strongest peak of energy loss can lie far higher. Over 8 eV ε₁ often grazes zero, so the plasmon can be many eV wide, and another zero could have counted. Its energy hasn't been tested against measurement."], "caution": "The crystal's structure or ground state is in some doubt; see the notes after the results.", "structure": {"cell": {"a": 3.784}, "sites": [["Mg", "1a", 0, 0, 0], ["Ni", "3c", 0, 0.5, 0.5], ["C", "1b", 0.5, 0.5, 0.5]], "relaxed_in": "r²SCAN", "starting_structure": "a calculated one from the Materials Project"}, "values": {"unscreened_plasma_energy_of_free_electrons_eV": 3.43, "lowest_plasmon_eV": 16.39, "interband_onset_eV": null, "reflectance_percent": {"450 nm": 36, "550 nm": 47, "633 nm": 50, "650 nm": 49}, "permittivity_at_633_nm": {"ε1": -0.22, "ε2": 16}, "dip_in_reflectance": {"wavelength_nm": 440, "reflectance_percent": 35}, "interband_ε2": {"0.5 eV": 64, "0.75 eV": 53, "1 eV": 30, "1.25 eV": 16, "1.5 eV": 12, "2 eV": 15, "3 eV": 11, "5 eV": 4.7}, "plasmonic_quality_−ε1/ε2_at_633_nm": 0.01, "colour_CIELAB": {"L*": 74, "a*": 0, "b*": 10, "C*": 10}, "sunlight_absorbed_by_an_opaque_piece_percent": 46, "daylight_through_a_10_nm_film_percent": 35, "absorption_of_a_small_sphere_in_water_um2_per_um3": {"400 to 700 nm": 20, "700 to 1350 nm": 8.3}, "mean_interband_ε2_from_800_to_2500_nm": 33}, "measured": ["Measured: plasma energy 2.11 eV (polycrystal, 300 K, Drude-Lorentz fit to infrared conductivity)."], "ground_state": {"method": "r²SCAN", "program": "dft", "energy_above_hull_meV_per_atom": 53, "magnetic_order": "ferromagnetic", "kind_of_order_is_decided_in_this_method": false}, "notes_on_the_results": {"notes": ["The mean ε₁ first rises through zero at 1.62 eV, but with an ε₂ of 12 that is too damped to count as a plasmon. The lowest zero that is sharp, or has little loss, is the plasmon at 16.39 eV.", "Up to 8 eV, the mean ε₂ of the transitions between bands has local peaks of 15 at 1.9 eV, 12 at 3.1 eV and 6.0 at 6.9 eV. It is already over 1 at 0.3 eV, the lowest energy that is looked at, so no onset is given. A clear window, in which it stays under 1 just above the plasmon, is looked for only where the plasmon lies under 5 eV.", "Between 0.5 and 5 eV, a small sphere of it in water absorbs with its most prominent peak at 4.48 eV, where its cross-section for each volume is 64 μm² per μm³ and ε is −0.07 + 5.2i. The sphere's plasmon needs ε₁ near −3.5 and a small ε₂.", "The remaining notes are on the crystal's structure and ground state.", "The magnetic order is undecided, since the lowest states are too close to rank with confidence. DFT often gives a metal weak moments that the real one lacks, so this one's may not be real."]}, "run_times": {"this_property": ["r²SCAN single point with independent-particle optics (5 atoms, 1,458 k-points, 34 empty bands, spin-polarised): 78 s on 4 vCPUs (AMD EPYC)."]}}